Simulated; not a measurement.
{"title": "Selective deposition: a molecule's loss from a full layer of HCOOH [formic acid] on bare TiN(100), by heat", "notation": "A star marks what is bound to the surface. Where an atom or a bond is called the face's, it may be the layer's.", "scope": "Only a few sorts of loss were searched, and “the by-product” is whatever leaves the layer. The molecule's going back as it came isn't among them. What a scission leaves on the metal wasn't followed further. No other isomer of what leaves was searched.", "series": [{"series": "Selective deposition: a molecule's loss from a layer of HCOOH [formic acid] on each surface, by heat", "what_changes": "the surface"}, {"series": "Selective deposition: a molecule's loss from a layer of each inhibitor on bare TiN(100), by heat", "what_changes": "the inhibitor"}], "method": {"slab": "The slab was cut from the bulk crystal, with 4 atomic layers. The lowest 2 are held at the bulk's places. Its pattern was then repeated in a wider cell. It carries a layer of CHO₂ from HCOOH, held by O–Ti bonds (HCOOH → CHO₂* + ½ H₂), with 10 in the cell, or 5.6 per nm². Learned potentials proposed that packing, and it's full by our own criterion. For each sort of loss up to three molecules were tried, from the half that the potential finds better held (or the nearest pairs, for a disulfide), and the easiest is given. A weaker one may go sooner, and the last ones later. For this record DFT relaxed all but the 80 held atoms of the slab's 200 (Ti₈₀C₁₀H₁₀N₈₀O₂₀), in a periodic cell of 13.36 by 13.36 Å at 90° (1.78 nm²) that is 25 Å high.", "dft": "Plane-wave PAW DFT, with a cutoff of 540 eV (around which the plane waves fade out), a 2×2 mesh of k-points shifted from Γ by 0.5 and 0.5 of a step, Gaussian smearing of 0.2 eV and a dipole correction. Each gas is one molecule in a box, at the same cutoff. Structures were converged on r²SCAN+rVV10's own forces, to 0.03 eV/Å unless a doubt says otherwise, by our optimiser, in which a learned potential only chooses the next point. Each energy is then a single point with a search for lower electronic states, magnetic ones included. The values in optB88-vdW, rev-vdW-DF2 and RPBE are such single points on r²SCAN+rVV10's structures, and not those methods' own minima or saddles. RPBE has no dispersion term, so can put a state that dispersion binds, as it does a large adsorbed molecule, far too high.", "search_for_reactions": "The sorts of reaction were chosen by rule, from the molecule's groups and the face's sites. Each was searched with the potential PET-MAD (PET-MAD-S 1.6, learned from r²SCAN without spin), with D3(BJ) added, from many conformers at a few sites of each kind, by climbing from half-made bonds and by driving them. DFT followed the likeliest paths of the likeliest sorts, going by their tops and by how firmly their products are held. A product is its own path's, and a lower one may lie at another site. A saddle has a negative curvature in DFT, and was followed down on both sides. No barrier was searched for between the layer and a path's own start. A lower path, or another reaction altogether, may exist.", "warnings": "The optimiser's points go through the program's interface for dynamics, which can warn of a trajectory's energy whenever the search jumps to an unrelated structure. A real change of electronic state at a given structure shows against its single point, and is then listed as a doubt.", "states": "All of these are r²SCAN+rVV10's, unless a key names another method. An atom's number is its place in the cell, and a bonded neighbour is any atom within about 1.3 times the sum of the covalent radii, which at a saddle can be a mere contact. Energies count from the surface before the step, with any arriving gas far away. An imaginary wavenumber is from DFT's curvature along a direction that the optimiser's model gave, so its size is a lower limit. Where a molecule has no bound empty level, its LUMO is a state of its box. The dipole is the whole cell's, and is positive where its positive end is on top. Lists of vibrations hold the other atoms still, and so can give a smaller imaginary one. Positions are those of the molecule and the atoms that hold it, with the vacuum along +z."}, "known_errors": ["This method's transition states missed our check against measurements: r²SCAN+rVV10 put 18 of 19, mostly of small molecules on silicon and metals, lower against the gas than experiments do, and was off by 0.38 eV on average (76% of their mean size, or 3.7 decades in a rate at 250 °C), and rev-vdW-DF2 by 0.30 eV (59%). A second check judged r²SCAN+rVV10's mean errors by pass marks that we fixed beforehand. Its measurements are mostly of small molecules, and its desorptions mostly of weakly bound ones, near 200 K. The 55 free-energy barriers to desorption from metals were 22% off, mostly too high, which passes, but is no better than guessing one value for all (rev-vdW-DF2 was 30% off, mostly too low, and misses). Without Au and Ag r²SCAN+rVV10's error is 32%, which would miss. The 31 on bare oxides and graphite were 18% off, which passes (rev-vdW-DF2 was 29% off, and misses). The 20 prefactors of desorption were 1.5 decades off, mostly too high, which only just passes, but is no better than guessing one value for all. The 16 free-energy barriers to a first reaction on metals were 26% off, mostly too low, which misses (rev-vdW-DF2 was 26% off, mostly too low, and misses). The 14 free-energy barriers to a layer's decomposition on metals were 51% off, mostly too high, which misses, and is no better than guessing one value for all (rev-vdW-DF2 was 50% off, and misses). The worst was four times too high, in a perfect layer that left its fragments no free site, and 3 more layers gave no value. The 10 chances that a precursor reacts at a collision were 4.2 decades off, too high in 8, which misses, and is no better than guessing one value for all (rev-vdW-DF2 was 4.0 decades off, too high in 8, and misses). About half of those references are our estimates from the dose that saturates a face, whereas the calculation is for its best site. The 12 chances that H₂ or CH₄ reacts at a collision with a metal were 1.6 decades off, too high in 12, which passes (rev-vdW-DF2 was 1.0 decades off, too high in 10, and passes). The 43 full layers' densities were 27% off, which misses. On metals the outcome was right for 42 of 43 molecules that react on heating, and 18 of 27 that leave whole, which misses. Another 5 of its slowest cases hadn't ended. No rate was checked for a precursor of Mo, Ru or Hf, on a native oxide, or for any precursor on a layer.", "Outside the rates, energies are electronic ones, extrapolated to no smearing, with no zero-point, thermal or entropy terms and no spin–orbit coupling. They hold for this slab and coverage, and the slab's size wasn't varied for this case.", "The layer is one small, perfect patch, and its neighbours' rearranging adds noise to every energy. A molecule beside a gap, a step or an earlier loss may go much sooner. One that has made further bonds to the face or to its neighbours, which this layer leaves out, may go much later.", "These are calculated steps on ideal slabs, and no forecast of whether or where a film grows, even where the methods agree. A rule that we built on such steps called 22 of 50 published cases of selective deposition rightly (44%), where always saying “no selectivity” gets 25."], "doubts": ["Some of these results are doubtful; see the notes after them."], "reactions": [{"sort": "C–H scission", "equation": "CHO₂* → H* + CO₂", "reacting_bonds": {"where_the_path's_search_began": "with the H brought to a Ti atom bonded to five N and one O, for the first molecule that was tried", "bonds_to_break": ["C182–H184"], "pairs_that_the_search_drew_together": ["H184–Ti125"], "bonds_free_to_break_or_stay": ["O181–Ti125", "O183–Ti124"]}, "outcome": "One saddle was found on the path.", "doubts": ["Some of these results are doubtful; see the notes after them."], "values": [{"quantity": "energy of the highest saddle, from the surface before it", "eV": {"r²SCAN+rVV10": 2.19, "optB88-vdW": 2.08, "rev-vdW-DF2": 2.07, "RPBE": 1.86}, "agreement": "The slab's 3 methods with dispersion agree on the sign, and span 0.12 eV, or 5% of r²SCAN+rVV10's value. RPBE, without dispersion, has the same sign as r²SCAN+rVV10."}, {"quantity": "reaction energy with all the products on the surface, from the surface before it", "eV": {"r²SCAN+rVV10": 2.14, "optB88-vdW": 2.04, "rev-vdW-DF2": 2.05, "RPBE": 1.82}, "agreement": "The slab's 3 methods with dispersion agree on the sign, and span 0.10 eV, or 5% of r²SCAN+rVV10's value. RPBE, without dispersion, has the same sign as r²SCAN+rVV10."}, {"quantity": "reaction energy with the by-product in the gas, from the surface before it", "eV": {"r²SCAN+rVV10": 2.91, "optB88-vdW": 2.79, "rev-vdW-DF2": 2.7, "RPBE": 1.85}, "agreement": "The slab's 3 methods with dispersion agree on the sign, and span 0.21 eV, or 7% of r²SCAN+rVV10's value. RPBE, without dispersion, has the same sign as r²SCAN+rVV10."}, {"quantity": "desorption energy of the by-product, which includes the surface's relaxation afterwards, with no barrier searched for", "eV": {"r²SCAN+rVV10": 0.77, "optB88-vdW": 0.75, "rev-vdW-DF2": 0.65, "RPBE": 0.03}, "agreement": "The slab's 3 methods with dispersion agree on the sign, and span 0.12 eV, or 16% of r²SCAN+rVV10's value."}], "states": [{"state": "the path's start", "is": "a minimum", "energy_eV": 1.21, "lengths_Å": {"C182–H184": 1.13, "H184–Ti125": 2.68, "O181–Ti125": 4.64, "O183–Ti124": 1.91}}, {"state": "the saddle", "is": "a saddle", "energy_eV": 2.19, "lengths_Å": {"C182–H184": 2.03, "H184–Ti125": 1.78, "O181–Ti125": 4.14, "O183–Ti124": 2.22}, "imaginary_wavenumber_per_cm": 318, "bonded_neighbours_Å": {"Ti124": "N104 2.06, N159 2.10, N156 2.11, N157 2.12, N160 2.13, O183 2.22", "Ti125": "H184 1.78, N143 2.10, N148 2.10, N157 2.12, N160 2.12, N105 2.16", "O181": "C182 1.16", "C182": "O181 1.16, O183 1.18", "O183": "C182 1.18, Ti124 2.22", "H184": "Ti125 1.78"}, "bader_charges_e": {"Ti124": 1.93, "Ti125": 1.93, "O181": -1.16, "C182": 2.31, "O183": -1.25, "H184": -0.46}, "work_function_eV": 3.66, "dipole_e_Å": -1.17}, {"state": "the path's end", "is": "a minimum", "energy_eV": 2.14, "lengths_Å": {"C182–H184": 2.57, "H184–Ti125": 1.75, "O181–Ti125": 4.32, "O183–Ti124": 2.28}, "bonded_neighbours_Å": {"Ti124": "N104 2.04, N159 2.10, N156 2.11, N157 2.12, N160 2.12, O183 2.28", "Ti125": "H184 1.75, N143 2.11, N157 2.11, N148 2.11, N160 2.12, N105 2.19", "O181": "C182 1.15", "C182": "O181 1.15, O183 1.17", "O183": "C182 1.17, Ti124 2.28", "H184": "Ti125 1.75"}, "bader_charges_e": {"Ti124": 1.92, "Ti125": 1.93, "O181": -1.16, "C182": 2.38, "O183": -1.24, "H184": -0.49}, "work_function_eV": 3.57, "dipole_e_Å": -1.08}, {"state": "the surface after the step", "is": "a minimum", "lengths_Å": {"H184–Ti125": 1.73}, "bonded_neighbours_Å": {"Ti124": "N104 1.99, N159 2.10, N156 2.11, N157 2.11, N160 2.11", "Ti125": "H184 1.73, N157 2.10, N160 2.11, N143 2.11, N148 2.12, N105 2.22", "H184": "Ti125 1.73"}, "bader_charges_e": {"Ti124": 1.88, "Ti125": 1.93, "H184": -0.47}, "work_function_eV": 3.62, "dipole_e_Å": -1.13}, {"state": "the leaving gas", "is": "a molecule of CO₂", "bonded_neighbours_Å": {"O181": "C182 1.16", "C182": "O183 1.16, O181 1.16", "O183": "C182 1.16"}, "bader_charges_e": {"O181": -1.17, "C182": 2.34, "O183": -1.17}, "homo_lumo_gap_eV": {"r²SCAN+rVV10": 9.0}}], "vibrations_at_its_top": {"method": "r²SCAN+rVV10, harmonic, with imaginary wavenumbers written as negative", "moving_atoms": "CHO2", "zero_point_energy_less_the_reactants_eV": -0.17, "wavenumbers_per_cm": [2302, 1546, 1290, 726, 657, 535, 273, 202, 144, 105, 21, -296]}, "positions_Å": {"the saddle": "N104 1.33 10.69 10.25; N105 4.00 12.02 10.23; Ti124 1.32 10.70 12.30; Ti125 3.99 12.03 12.39; N143 4.65 14.02 12.29; N148 5.99 11.38 12.29; N156 -0.68 11.36 12.36; N157 1.99 12.71 12.32; N159 0.65 8.71 12.30; N160 3.34 10.01 12.33; O181 2.52 11.95 16.26; C182 2.15 11.45 15.28; O183 1.49 10.84 14.51; H184 3.75 11.95 14.15", "the surface after the step": "N104 1.33 10.69 10.24; N105 4.00 12.02 10.23; Ti124 1.32 10.70 12.24; Ti125 3.98 12.03 12.44; N143 4.65 14.02 12.28; N148 5.99 11.38 12.29; N156 -0.67 11.36 12.37; N157 1.99 12.70 12.35; N159 0.65 8.71 12.30; N160 3.32 10.02 12.35; H184 3.97 12.05 14.17"}, "notes_on_the_results": {"doubts": ["The path's start lies 1.21 eV above the surface before the step. No path up to it was converged, so a higher saddle may lie there."]}}, {"sort": "C–O scission", "equation": "CHO₂* → CHO* + O*", "reacting_bonds": {"where_the_path's_search_began": "with the C brought to a Ti atom bonded to five N and one O, for the second molecule that was tried", "bonds_to_break": ["C162–O163"], "pairs_that_the_search_drew_together": ["C162–Ti140"]}, "outcome": "One saddle was found on the path.", "values": [{"quantity": "energy of the highest saddle, from the surface before it", "eV": {"r²SCAN+rVV10": 2.41, "optB88-vdW": 2.33, "rev-vdW-DF2": 2.43, "RPBE": 2.44}, "agreement": "The slab's 3 methods with dispersion agree on the sign, and span 0.10 eV, or 4% of r²SCAN+rVV10's value. RPBE, without dispersion, has the same sign as r²SCAN+rVV10."}, {"quantity": "reaction energy with all the products on the surface, from the surface before it", "eV": {"r²SCAN+rVV10": 2.28, "optB88-vdW": 2.2, "rev-vdW-DF2": 2.33, "RPBE": 2.31}, "agreement": "The slab's 3 methods with dispersion agree on the sign, and span 0.13 eV, or 6% of r²SCAN+rVV10's value. RPBE, without dispersion, has the same sign as r²SCAN+rVV10."}], "states": [{"state": "the saddle", "is": "a saddle", "energy_eV": 2.41, "lengths_Å": {"C162–O163": 1.94, "C162–Ti140": 2.04}, "imaginary_wavenumber_per_cm": 290, "bonded_neighbours_Å": {"Ti140": "C162 2.04, O161 2.05, N158 2.12, N145 2.13, N146 2.20, N142 2.22, N120 2.35", "C162": "H164 1.09, O161 1.25, Ti140 2.04", "O163": "Ti139 1.69"}, "bader_charges_e": {"Ti140": 1.9, "C162": 0.72, "O163": -0.9}, "work_function_eV": 3.66, "dipole_e_Å": -1.17}, {"state": "the path's end", "is": "a minimum", "energy_eV": 2.28, "lengths_Å": {"C162–O163": 2.55, "C162–Ti140": 2.03}, "bonded_neighbours_Å": {"Ti140": "C162 2.03, O161 2.09, N158 2.11, N145 2.13, N146 2.17, N142 2.23, N120 2.32", "C162": "H164 1.10, O161 1.23, Ti140 2.03", "O163": "Ti139 1.64"}, "bader_charges_e": {"Ti140": 1.92, "C162": 0.68, "O163": -0.92}, "work_function_eV": 3.65, "dipole_e_Å": -1.16, "other_bonds_since_the_reactants": "N119–Ti139 parted"}]}], "rates": {"about": "Rates are by transition-state theory, from each named method's energies on r²SCAN+rVV10's structures, with a value for each temperature. The spread is the range of the methods' logarithms. rev-vdW-DF2 and optB88-vdW are close kin, so their agreement shows little. Gases are ideal, with their translation, rigid rotation, symmetry number and spin. Calculated vibrations are r²SCAN+rVV10's harmonic ones, of the whole molecule and of the surface's light atoms that it engages. A small imaginary one counts as real, and any under 50 cm⁻¹ is raised to that. Estimated vibrations come from a rule of ours, which turns a gas's rigid motions into soft vibrations and is fitted to calculated ones, so their prefactors are only typical ones. On 919 calculated states, most of them outside that fit, it misses the free energy's thermal part by 12% on average (about 13-fold in a rate at 280 °C), and by far more with bulky ligands, so it's shifted to match a like calculated state where there is one. Every site is taken to cover 0.2 nm², to match the calculated one, to ignore its neighbours and to trap each molecule that strikes it while it's empty. Desorption follows from that by detailed balance. “At once” marks a constant over kT/h, about 10¹³ s⁻¹, where this theory fails and no spread is given. A reaction's rate is how fast an unreacted site is converted for good, if that were its only reaction. A product can fall back until its by-product leaves, or until a further step uses it up, which is assumed to take a second. Only the time that a site spends unreacted is counted, so a rate can exceed that step's. A layer's group that leaves as a molecule counts as lost only once it's in the gas. Tunnelling, other conformers and a weakly bound molecule's free gliding are left out, so the spread isn't the whole error. These are single steps on an ideal face, and not rates of growth.", "celsius": [150, 250, 350, 450], "reactions": [{"equation": "CHO₂* → H* + CO₂", "vibrations": "calculated", "over_its_transition_state": {"log10_prefactor_per_second_at_250_C": 14.4, "arrhenius_activation_energy_eV_at_250_C": {"r²SCAN+rVV10": 2.08, "rev-vdW-DF2": 1.96, "optB88-vdW": 1.97}, "log10_rate_constant_per_second": {"r²SCAN+rVV10": [-10.5, -5.7, -2.5, -0.2], "rev-vdW-DF2": [-9.0, -4.6, -1.5, 0.7], "optB88-vdW": [-9.1, -4.6, -1.6, 0.7], "spread": [1.5, 1.1, 1.0, 0.9]}}, "log10_reverse_rate_constant_per_second": {"r²SCAN+rVV10": [12.0, 12.1, 12.2, 12.2], "rev-vdW-DF2": [12.4, 12.4, 12.4, 12.5], "optB88-vdW": [12.2, 12.3, 12.3, 12.3], "spread": [0.4, 0.3, 0.2, 0.3]}, "desorption_of_its_by_product": {"log10_prefactor_per_second_at_250_C": 15.2, "arrhenius_activation_energy_eV_at_250_C": {"r²SCAN+rVV10": 0.68, "rev-vdW-DF2": 0.56, "optB88-vdW": 0.66}, "log10_rate_constant_per_second": {"r²SCAN+rVV10": [7.1, 8.7, 9.7, 10.5], "rev-vdW-DF2": [8.6, 9.9, 10.7, 11.3], "optB88-vdW": [7.4, 8.9, 9.9, 10.6], "spread": [1.5, 1.2, 1.0, 0.8]}}, "log10_rate_per_site_per_second_if_it_were_the_only_reaction": {"r²SCAN+rVV10": [-15.4, -9.2, -5.0, -2.0], "rev-vdW-DF2": [-12.8, -7.1, -3.2, -0.5], "optB88-vdW": [-13.9, -8.0, -4.0, -1.1], "spread": [2.6, 2.1, 1.8, 1.5]}}, {"equation": "CHO₂* → CHO* + O*", "note": "By r²SCAN+rVV10 at 150 °C its product mostly falls back, so its rate rests on the assumed further step, and would be higher if that is quicker, as when its parts move apart on the metal or one of them desorbs.", "vibrations": "calculated and estimated", "over_its_transition_state": {"log10_prefactor_per_second_at_250_C": 13.1, "log10_rate_constant_per_second": {"r²SCAN+rVV10": [-14.9, -9.6, -5.9, -3.3], "rev-vdW-DF2": [-15.2, -9.8, -6.1, -3.4], "optB88-vdW": [-14.0, -8.8, -5.3, -2.7], "spread": [1.2, 1.0, 0.8, 0.7]}}, "log10_rate_per_site_per_second_if_it_were_the_only_reaction": {"r²SCAN+rVV10": [-26.3, -21.4, -18.0, -15.6], "rev-vdW-DF2": [-26.9, -21.8, -18.4, -15.9], "optB88-vdW": [-25.4, -20.6, -17.3, -15.0], "spread": [1.5, 1.2, 1.1, 0.9]}}]}, "notes_on_the_results": {"doubts": ["In CHO₂* → CHO* + O* nothing was followed to the gas. Its products lie where the path ended, which may be far above their lowest places. So the molecule may decompose nearly as fast as it crosses that top."]}, "run_times": ["r²SCAN+rVV10 relaxation, with the learned potential PET-MAD choosing the steps, 2 runs (197 to 200 atoms): 317 to 410 s each on 16 vCPUs (AMD EPYC).", "r²SCAN+rVV10 single point, with a search for lower electronic states, 7 runs (197 to 200 atoms): 1,028 to 1,411 s each on 16 vCPUs (AMD EPYC, Intel Xeon).", "search for the step's paths with the learned potential PET-MAD and D3(BJ), 2 runs (200 atoms): 1,519 to 4,642 s each on 32 vCPUs (AMD EPYC).", "r²SCAN+rVV10 search for saddles and their ends in the DFT code, with the learned potential PET-MAD choosing the steps, 2 runs (200 atoms): 6,385 to 10,565 s each on 16 vCPUs (Intel Xeon).", "a run of the DFT code that needed more memory (200 atoms): 1,465 s on 16 vCPUs (Intel Xeon).", "r²SCAN+rVV10 single point, with a search for lower electronic states (200 atoms): 1,423 s on 32 vCPUs (Intel Xeon).", "r²SCAN+rVV10 relaxation of a molecule in the DFT code, with the learned potential PET-MAD choosing the steps (3 atoms): 21 s on 8 vCPUs (AMD EPYC).", "r²SCAN+rVV10 single point of a molecule in the DFT code, with a search for lower electronic states (3 atoms): 14 s on 8 vCPUs (AMD EPYC).", "rev-vdW-DF2 single point of a molecule in the DFT code, with a search for lower electronic states (3 atoms): 11 s on 8 vCPUs (AMD EPYC).", "optB88-vdW single point of a molecule in the DFT code, with a search for lower electronic states (3 atoms): 12 s on 8 vCPUs (AMD EPYC).", "RPBE single point of a molecule in the DFT code, with a search for lower electronic states (3 atoms): 7 s on 8 vCPUs (AMD EPYC).", "rev-vdW-DF2 single point, with a search for lower electronic states (200 atoms): 726 s on 16 vCPUs (Intel Xeon).", "optB88-vdW single point, with a search for lower electronic states (200 atoms): 961 s on 16 vCPUs (Intel Xeon).", "RPBE single point, with a search for lower electronic states (200 atoms): 526 s on 16 vCPUs (AMD EPYC).", "rev-vdW-DF2 single points on 3 structures in the DFT code, with a search for lower electronic states (200 atoms): 1,372 s on 16 vCPUs (Intel Xeon).", "optB88-vdW single points on 3 structures in the DFT code, with a search for lower electronic states (200 atoms): 2,184 s on 16 vCPUs (Intel Xeon).", "RPBE single points on 3 structures in the DFT code, with a search for lower electronic states (200 atoms): 1,381 s on 16 vCPUs (AMD EPYC).", "rev-vdW-DF2 single points on 2 structures in the DFT code, with a search for lower electronic states (200 atoms): 944 s on 16 vCPUs (Intel Xeon).", "optB88-vdW single points on 2 structures in the DFT code, with a search for lower electronic states (200 atoms): 892 s on 16 vCPUs (AMD EPYC).", "RPBE single points on 2 structures in the DFT code, with a search for lower electronic states (200 atoms): 1,015 s on 16 vCPUs (AMD EPYC).", "r²SCAN+rVV10 force constants by finite differences in the DFT code, 6 runs (197 to 200 atoms): 1,495 to 6,225 s each on 16 vCPUs (AMD EPYC, Intel Xeon).", "r²SCAN+rVV10 force constants by finite differences in the DFT code (3 atoms): 50 s on 8 vCPUs (AMD EPYC)."]}